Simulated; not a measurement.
{"formula": "NbCrFe", "space_group": "Amm2", "property": "magnetic moments under pressure", "method": {"name": "r²SCAN, from cells of slightly less and more volume with the shape and atoms relaxed, at 0 K", "program": "dft", "known_error": "In our tests of r²SCAN on three strongly magnetic metals, the net moment's fall with pressure was within 12% of the measured one in two of them, but three times too small in YFe₂, and in 29 crystals whose d ln m/d ln V was 1 or more, another meta-GGA found no magnetic order in half, and typically differed by a factor of two in the rest."}, "notes": ["The remaining notes are on the crystal's structure and ground state.", "r²SCAN puts the magnetic metals Cr, Fe and Co too low in energy beside many of their compounds, so one that has been made can seem unstable, most of all where that element is among its competing phases.", "r²SCAN can give a metal moments that are too large, or that the real one lacks, and can choose the wrong order."], "caution": "Some of these results are doubtful; see the notes after them.", "structure": {"cell": {"a": 7.969, "b": 4.824, "c": 8.558}, "sites": [["Nb", "4c", 0.1879, 0, 0], ["Nb", "4c", 0.3078, 0, 0.3323], ["Cr", "4c", 0.2517, 0, 0.6664], ["Cr", "4d", 0, 0.2485, 0.2474], ["Fe", "2a", 0, 0, 0.4949], ["Fe", "2b", 0.5, 0, 0.8357], ["Fe", "4e", 0.5, 0.2468, 0.0815]], "relaxed_in": "r²SCAN", "starting_structure": "a calculated one from the Materials Project"}, "values": {"log_moment_slope_with_log_volume": 2.51, "hydrostatic_bulk_modulus_GPa": 188}, "ground_state": {"method": "r²SCAN", "program": "dft", "energy_above_hull_meV_per_atom": 101, "magnetic_order": "ferrimagnetic"}, "notes_on_the_results": {"notes": ["With 2% less and more volume (steps of 0.02 in ln V), and the shape and atoms relaxed, in the same magnetic order, the pressure changes by +3.98 and −3.54 GPa, which is a bulk modulus of 188 GPa. Each 1% of volume changes a by 0.34%, b by 0.32% and c by 0.34%.", "The integral of the spin density's size, which is 1.20 μB per atom, changes by −4.80% when squeezed and by +5.25% when stretched, so d ln m/d ln V is 2.51. The net moment changes by +0.013 and −0.007 μB per formula unit.", "Its elastic constants give a hydrostatic bulk modulus of 177 GPa instead, so the modulus and any slopes are rough."]}, "run_times": {"this_property": ["r²SCAN relaxation in a fixed cell, 8 runs (12 atoms, 600 k-points, spin-polarised, 3 steps): 1.8 to 3.9 min each on 16 vCPUs (Intel Xeon), summing to 19 min."]}}